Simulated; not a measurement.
{"material": "amorphous Sc₀.₈Zr₀.₂O₁.₆ on 4H-SiC", "family": "amorphous insulators on GaN and silicon carbide", "design": {"channel": "4H-SiC", "host": "Sc", "guest": "Zr", "share": 0.2, "nitrogen": 0}, "what": "band alignment of amorphous Sc₀.₈Zr₀.₂O₁.₆ on 4H-SiC(0001)", "method": "The line-up is the mean of 8 stacks in r²SCAN, and the insulator's edges are the median of 6 vibrating cells in dielectric-dependent PBE0. All were quenched with the learned potential PET-MAD. The channel's edges are HSE06's, with spin–orbit coupling. The code is our DFT code, but for the channel's lattice and spin–orbit shift and the permittivity, which are VASP's. The interfaces are abrupt, with no interlayer. A stack has a gap if r²SCAN gives it over 0.3 eV at its one k-point. The others are averaged in, and the barriers are unsound if they are the majority. VASP is version 6.6.1, in our patched build r9 for the channel, and our patched build r10 for the permittivity. Stacks and cells of the glass are tested by their structures, with limits of our own, and those that fail are left out of the means. A stack fails if no chain of bonds leads through its insulator, if it holds a molecule of N₂, or if it partly crystallised. A cell of the glass fails for either of the last two reasons, and also counts as partly crystallised if neighbouring cations' bond-order vectors q₆ overlap by over 0.5 on average. One with a bond between two anions is also run in r²SCAN on 2×2×2 k-points, and fails unless it has a gap of at least 0.5 eV there. Any that fail several tests are counted under only one. The method's own check against measurements was made without these tests. In 1 of the 6 cells of the glass that count, the conduction edge passes over a different number of empty levels in the snapshot than at rest, so its shift with the vibrations is partly a change of level. PET-MAD gives forces in two ways, as the gradient of its energy and by a quicker direct prediction, which needn't agree with it. The glass alone was quenched with the gradient. The stacks, and the glasses in the method's own check against measurements, were quenched with the direct forces. On average, the middles of the stacks' films are 83% as dense as the glass. The optical permittivity is from r²SCAN in VASP.", "check_against_measurements": {"summary": "Barriers for holes were compared with 18 photoemission values from three groups, mostly of simple oxides on GaN. A change of insulator within one group's values was 0.63 eV off, against 1.03 eV for predicting no change, but among the metal oxides alone it was hardly better than predicting no change. Barriers for electrons failed the same check (1.6 eV off, no better than no change), and oxynitrides, the interface's own dipole and the other properties are unchecked.", "properties": {"barrier for holes": {"bar": "missed, with an error in a change of 0.63 eV, where 0.5 was allowed and predicting no change gives 1.03", "least_change_taken_as_resolved": "0.65 eV"}}, "failed": {"barrier for electrons": "an error in a change of 1.63 eV, against a bar of 0.50 and 1.60 for predicting no change"}}, "known_limit": "Against 12 measured cases on GaN and SiC, ten of this method's conduction edges were within about 0.8 eV, as often high as low. MgO's was about 3 eV too low, and that of an oxide of Al and Ti 1.5 eV too high. So a change in the barrier for electrons between insulators was no better than predicting none.", "caveats": ["By our own rule, a cell is partly crystallised if its cations' strongest Bragg peak is over half a perfect crystal's. Glassy ones have 0.15 to 0.4 of it, and some lie between.", "The hybrid's gaps of these glasses can miss those of real films by about 2 eV either way. Silica's is 9.9 eV against a measured 8.9 (Afanas'ev and Stesmans, 2000), and MgO's barriers on GaN are 2.3 eV for holes and 0.1 for electrons, against a measured 1.2 and 2.8 (Supardan and colleagues, 2019)."], "percent_of_stacks_with_a_gap": 100.0, "channel_gap_ev": 3.137, "values": {"electron_barrier_ev": 0.431, "hole_barrier_ev": 2.224, "insulator_gap_ev": 5.792, "density_g_cm3": 4.08, "optical_permittivity": 4.3}, "standard_errors_of_sampling": {"electron_barrier_ev": 0.095, "hole_barrier_ev": 0.086, "insulator_gap_ev": 0.069, "density_g_cm3": 0.029, "optical_permittivity": 0.024}, "tests_of_the_structures": {"stacks": {"calculated": 10, "passed": 8, "partly_crystallised": 2}, "cells_of_the_glass": {"calculated": 6, "passed": 6}}, "definitions": "The barrier for holes is the channel's valence edge less the insulator's, and that for electrons is the insulator's conduction edge less the channel's. By our own rule, the glass's valence edge passes over one filled level for every 20 anions, which in oxides usually puts it 0.2 to 0.7 eV under the highest, and with nitrogen can put it further. Its conduction edge passes over up to as many empty levels that are spread over fewer than ten atoms.", "run_times": ["r²SCAN and HSE06 on the channel's crystal in our DFT code (8 atoms): 8 s on 16 vCPUs (Intel Xeon).", "melt and quench of the insulator on the channel with PET-MAD, 10 runs (284 atoms): 745 to 1,424 s each on 16 vCPUs (AMD EPYC, Intel Xeon).", "r²SCAN relaxation of the stack in our DFT code, 10 runs (380 atoms): 248 to 356 s each on 16 vCPUs (AMD EPYC, Intel Xeon).", "melt, quench and vibrations of the glass with PET-MAD, on its energy's gradient, 6 runs (104 atoms): 3,271 to 3,430 s each on 4 vCPUs (AMD EPYC).", "r²SCAN relaxation of the glass in our DFT code, 6 runs (104 atoms): 71 to 165 s each on 16 vCPUs (AMD EPYC, Intel Xeon).", "levels of the glass in our DFT code, once with HSE06 and twice with dielectric-dependent PBE0, 6 runs (104 atoms): 218 to 514 s each on 16 vCPUs (AMD EPYC, Intel Xeon)."]}